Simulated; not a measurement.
{"formula": "LaAlSe3", "space_group": "C2/m", "property": "relaxed structure and formation energy", "method": {"name": "r²SCAN+rVV10", "program": "dft", "known_error": "On compounds with a large volume per atom in our tests, it missed measured formation enthalpies by 0.06 eV per atom and volumes by 1.7% on average. Its competing phases and elements may have used one too. Put on one zero, their energies agreed within 0.13 meV per atom in nine of ten, but about one magnetic run in fifty ended in another state."}, "notes": ["A learned potential took the relaxation's first steps, and DFT finished it. No distortion of lower symmetry was looked for, except any that an order of spins or orbitals brings, so the crystal may be unstable against one.", "The hull is built from a list of measured and predicted phases of these elements, in the same method. Most of those were relaxed by a learned potential and then loosely by DFT, which in a few left the potential's cell as it was.", "A label such as Se1 counts that element's sites, in the structure's order.", "The formation energy is relative to double hcp La, fcc Al and trigonal Se.", "Our list of phases has no other structure of this formula, so none was compared.", "The gap in r²SCAN+rVV10 is typically 20 to 30% too narrow, by our tests."], "structure": {"cell": {"a": 12.693, "b": 9.212, "c": 4.483, "beta": 90.7}, "sites": [["La", "4i", 0.2293, 0, 0.755], ["Al", "4g", 0, 0.3173, 0], ["Se", "4i", 0.3974, 0, 0.2526], ["Se", "8j", 0.1376, 0.1969, 0.2521]], "relaxed_in": "r²SCAN+rVV10", "before_relaxation": {"source": "a calculated one from the Alexandria database", "space_group": "C2/m", "cell": {"a": 12.869, "b": 9.24, "c": 4.521, "beta": 91.16}, "sites": [["La", "4i", 0.2313, 0, 0.7541], ["Al", "4g", 0, 0.3166, 0], ["Se", "4i", 0.3981, 0, 0.2531], ["Se", "8j", 0.1396, 0.1967, 0.2492]]}}, "values": {"formation_energy_eV_per_atom": -1.639, "energy_above_hull_meV_per_atom": 61, "cohesive_energy_eV_per_atom": 4.85, "band_gap_eV": 1.51, "gap_is_direct": false, "least_direct_gap_eV": 1.73, "density_g_per_cm3": 5.1, "volume_Å3_per_atom": 26.21, "magnetic_order": "none", "dimensions_of_bonding": 3, "is_polar": false, "nearest_neighbours_Å": {"Al–Se": 2.35, "La–Se": 3.07}, "neighbours": {"La": "8 Se at 3.07 to 3.26 Å", "Al": "4 Se (2 at 2.35 and 2 at 2.42 Å) [AlSe₄, with angles of 92, 99, 120 and 124°]", "Se1": "2 Al at 2.42 Å (88° apart) and 2 La at 3.07 and 3.12 Å", "Se2": "1 Al at 2.35 Å and 3 La (2 at 3.11 and 1 at 3.26 Å)"}, "shortest_distances_of_other_pairs_Å": {"Al–Al": 3.37, "La–Al": 3.97}, "lowest_mixture_of_other_formulas": [{"formula": "La9Al5Se21", "space_group": "R3", "share_of_atoms": 0.778, "formation_energy_eV_per_atom": -1.901, "structure_is_from": "the Materials Project"}, {"formula": "Al2Se3", "space_group": "Pnma", "share_of_atoms": 0.222, "formation_energy_eV_per_atom": -0.996, "structure_is_by_analogy": true}], "energy_above_that_mixture_meV_per_atom": 61}, "notes_on_the_results": {"notes": ["Through its 8 Se, La shares faces with 2 La, edges with 4 La and 2 Al, and corners with 6 Al. Through its 4 Se, Al shares edges with 2 La and 1 Al, and corners with 6 La.", "The Al₂Se₃ in the mixture lies 5 meV per atom below a measured form, which is in space group Cc (COD 2310488).", "No moments survive from a start with parallel spins.", "The band gap is indirect, from the zone-boundary point k = (1, 0, 0) to Γ. The least direct gap lies at Γ. Here k is in the reciprocal axes of the conventional cell."]}, "run_times": {"relaxation_and_ground_state": ["The learned potential PET-MAD, first guess at the structure, which DFT may not use (10 atoms): 10 s on 4 vCPUs (Intel Xeon).", "r²SCAN+rVV10 single point, 2 runs (10 atoms): 15 s (36 k-points, spin-polarised) and 19 s (144 k-points) on 4 vCPUs (AMD EPYC).", "r²SCAN+rVV10 relaxation (10 atoms, 36 k-points, 6 steps): 9 s on 16 vCPUs (AMD EPYC).", "r²SCAN+rVV10 single point with band energies (10 atoms, 36 k-points, bands at 85 k-points): 9 s on 16 vCPUs (AMD EPYC).", "r²SCAN+rVV10 single point with band energies (10 atoms, 36 k-points, bands at 10 k-points): 10 s on 4 vCPUs (AMD EPYC).", "Together these used 8.4 vCPU-minutes."]}}